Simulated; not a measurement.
{"material": "amorphous Ga₃₉In₃₉Zn₂₂ oxide", "nominal_atomic_percent": {"Ga": 16.32, "In": 16.32, "O": 58.16, "Zn": 9.21}, "how_its_cells_were_made": "The learned potential PET-MAD-S 1.6 cooled 6 melts of about 98 atoms (starting temperature 3200 to 3900 K) at 73 to 210 K/ps, with its pressure corrected to DFT's, to 45% of their starting temperature, and then to 300 K in a few ps. VASP, in r²SCAN+rVV10 without spin, then relaxed each glass's atoms and volume at 0 K. Springs kept the hot anions from pairing. So fast a quench leaves more disorder than a real glass has, and the composition may really crystallise or unmix.", "cell": "Number 1 of 6. One cell's values scatter about the glass's.", "atoms_in_the_cell": {"Ga": 16, "In": 16, "O": 57, "Zn": 9}, "structure": {"method": "A learned potential's quench, last relaxed in r²SCAN+rVV10 by our DFT code.", "cubic_cell_side_angstrom": 10.668, "positions_angstrom": {"Ga": [[2.66, 7.6, 9.51], [8.17, 10.48, 7.94], [5.66, 5.8, 6.0], [2.41, 6.71, 5.82], [3.77, 1.24, 3.45], [10.58, 9.71, 10.06], [2.97, 9.48, 7.34], [7.85, 7.41, 0.81], [2.13, 4.77, 3.34], [8.17, 3.86, 4.64], [9.46, 3.66, 7.94], [1.39, 9.15, 4.52], [2.6, 9.72, 2.15], [7.41, 4.76, 0.12], [6.67, 10.54, 0.04], [1.8, 2.36, 1.2]], "In": [[10.11, 5.85, 5.6], [4.58, 4.63, 8.81], [5.41, 1.21, 6.22], [9.25, 2.09, 10.54], [8.14, 0.48, 4.97], [3.35, 10.65, 9.99], [0.81, 0.94, 7.52], [1.39, 4.43, 9.77], [9.66, 6.61, 9.35], [0.6, 1.77, 4.15], [2.85, 3.56, 6.28], [4.93, 8.84, 4.75], [4.59, 6.69, 1.56], [9.78, 4.53, 2.16], [5.8, 7.69, 9.14], [9.54, 9.77, 2.19]], "O": [[0.9, 5.62, 2.35], [9.13, 5.7, 0.62], [0.56, 7.57, 5.3], [1.15, 2.34, 6.06], [0.26, 3.25, 0.64], [8.17, 3.61, 9.26], [0.88, 8.9, 2.62], [1.3, 9.89, 6.3], [8.07, 3.25, 1.28], [2.41, 0.62, 1.08], [4.16, 6.43, 10.07], [5.16, 0.87, 10.43], [7.49, 6.55, 9.76], [9.85, 3.21, 3.75], [5.55, 7.8, 3.05], [8.21, 8.22, 2.48], [8.78, 5.59, 3.92], [7.31, 2.28, 4.29], [2.72, 0.57, 8.15], [10.03, 10.17, 8.36], [10.4, 2.25, 8.68], [2.08, 2.85, 2.99], [1.24, 6.53, 10.2], [2.1, 0.24, 3.82], [2.46, 7.6, 7.5], [10.23, 0.35, 0.64], [4.04, 8.92, 8.99], [8.75, 9.63, 6.23], [2.92, 3.25, 0.06], [3.83, 5.15, 2.8], [1.64, 9.24, 9.82], [6.41, 4.72, 4.71], [6.63, 5.95, 1.51], [7.77, 0.82, 9.57], [2.67, 4.38, 8.14], [9.36, 7.11, 7.27], [9.91, 0.18, 3.93], [6.38, 8.74, 0.35], [7.47, 0.24, 1.72], [10.59, 5.01, 8.41], [8.98, 4.19, 6.28], [7.44, 1.25, 6.96], [5.0, 2.34, 2.46], [5.78, 5.98, 7.79], [5.83, 3.84, 10.26], [3.87, 5.45, 5.77], [4.36, 10.06, 6.32], [4.08, 2.34, 4.96], [9.53, 8.33, 0.0], [6.42, 7.4, 5.47], [6.99, 9.09, 8.19], [5.12, 2.83, 7.58], [2.97, 8.08, 4.65], [4.3, 10.22, 2.81], [3.03, 8.13, 1.23], [1.5, 5.06, 5.14], [6.26, 10.48, 4.51]], "Zn": [[6.65, 2.44, 8.72], [5.02, 3.88, 3.7], [7.18, 6.7, 3.53], [10.42, 8.73, 6.8], [7.69, 8.01, 6.72], [6.29, 9.54, 2.52], [4.71, 2.64, 0.58], [1.23, 7.24, 1.43], [7.01, 2.03, 2.4]]}}, "density": {"method": "The volume that VASP's r²SCAN+rVV10 gave after the learned potential's quench.", "known_error": "It was 4% from the measured density (root mean square) in 45 oxide glasses and dense films.", "g_per_cm3": 6.09}, "thermal_conductivity": {"method": "Calculated by the harmonic theory of Allen and Feldman, in r²SCAN+rVV10 without spin, by our plane-wave PAW DFT code. That relaxed the cell's atoms again at its volume, to 0.003 eV/Å, and found its force constants by perturbation theory, at 500 eV and Γ. They were interpolated to 4×4×4 wavevectors, with the long-ranged forces of the Born charges. A mode's diffusivity sums its couplings to the others by the heat flux, and we gave that sum's delta function a Gaussian's standard deviation of 1 meV, which is four spacings of the lower half of the modes. The modes have Bose–Einstein statistics, and the structure is frozen at every temperature. Anharmonicity, the long free paths of sound waves, any electrons' heat and a film's interfaces are left out.", "known_error": "It usually reads low, and it failed its check on films. For about 55 bulk oxide glasses at room temperature, it gave a median 0.8 of the measured value, and 0.65 to 1.1 for eight in ten. About a quarter of those were measured as diffusivities, which we multiplied by our own heat capacities. For 19 oxide and nitride films the median was 0.8 too, but that range was 0.5 to 1.6, and it predicted the changes between one laboratory's films no better than assuming none. In–Zn and In–Ga–Zn oxides read 0.45 to 0.75, and no oxide of Hf or Zr could be checked. Other temperatures are nearly unchecked, and the cold values can be much lower still, as Si₃N₄'s was at 100 K.", "cautions": ["Some of these results are doubtful; see the notes after them."], "at_300_k_w_per_m_k": 0.839, "along_x_y_and_z_at_300_k_w_per_m_k": [0.84, 0.848, 0.829], "by_temperature_w_per_m_k": {"100 K": 0.473, "150 K": 0.622, "200 K": 0.723, "250 K": 0.791, "300 K": 0.839, "400 K": 0.896, "500 K": 0.927, "600 K": 0.946}, "notes_on_the_results": {"cautions": ["In this cell, the Bragg reflections are near or over our limit for a glass, so there may be some crystalline order."]}}, "dielectric_response": {"method": "Perturbation theory in r²SCAN+rVV10 by our DFT code, on a shifted 2×2×2 mesh, with the ions' part from the harmonic modes at Γ. One soft mode can dominate that part in a cell.", "known_error": "These weren't themselves checked against measurements. In 356 oxide cells both constants were a median 2% above those of a method in VASP, whose static constant erred by about 25% against measured oxides. That one was 1.6 to 1.8 times too high for five of nine films with much La or Zr, and only 0.4 to 0.6 of the four highest measured constants, those of Nb₂O₅, SrTa₂O₆, LaLuO₃ and a bismuth borate.", "electronic_dielectric_constant": 4.13, "static_dielectric_constant": 14.8, "mean_born_charges_e": {"Ga": 2.97, "In": 3.24, "O": -2.09, "Zn": 2.17}}, "notes_on_the_results": {"remarks": ["1 of the 6 melts showed Bragg peaks at first, and ended amorphous only when cooled again, faster."]}, "run_times": ["r²SCAN+rVV10 relaxation, perturbation theory with a field and Allen–Feldman sums in our DFT code (98 atoms): 600 s on 16 vCPUs (AMD EPYC)."]}